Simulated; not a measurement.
{"formula": "Zr4PdPt3", "space_group": "Pm", "property": "relaxed structure and formation energy", "method": {"name": "r²SCAN", "program": "dft", "known_error": "On alloys and other crystals with few anions or none in our tests, it missed measured formation enthalpies by 0.05 eV per atom and volumes by 1.5% on average. Its competing phases and elements may have used any of our builds. Put on one zero, their energies agreed within 0.13 meV per atom in nine of ten, but about one magnetic run in fifty ended in another state."}, "notes": ["A learned potential took the relaxation's first steps, and DFT finished it. No distortion of lower symmetry was looked for, except any that an order of spins or orbitals brings, so the crystal may be unstable against one.", "The values with spin–orbit coupling rest on a further run, with no atom moved. All the others leave it out.", "The hull is built from a list of measured and predicted phases of these elements, in the same method. Most of those were relaxed by a learned potential and then loosely by DFT, which in a few left the potential's cell as it was.", "In our tests the cohesive energies of 22 transition metals missed by 0.4 eV per atom on average, and a compound carries its elements' errors in proportion.", "The states at the Fermi level are averaged over about 0.1 eV.", "A label such as Zr1 counts that element's sites, in the structure's order.", "The formation energy is relative to ω-Zr (lower in r²SCAN than its usual form), fcc Pd (ferromagnetic in r²SCAN, unlike the real metal; the moments lower that metal by about 10 meV per Pd atom) and fcc Pt.", "Our list of phases has no other structure of this formula, so none was compared."], "structure": {"cell": {"a": 5.439, "b": 4.371, "c": 6.424, "beta": 90.13}, "sites": [["Zr", "1a", 0, 0, 0], ["Zr", "1a", 0.2064, 0, 0.4994], ["Zr", "1b", 0.4936, 0.5, 0.1455], ["Zr", "1b", 0.7108, 0.5, 0.6398], ["Pd", "1a", 0.5146, 0, 0.8679], ["Pt", "1a", 0.6879, 0, 0.3648], ["Pt", "1b", 0.012, 0.5, 0.2735], ["Pt", "1b", 0.1982, 0.5, 0.7769]], "relaxed_in": "r²SCAN", "before_relaxation": {"source": "a guess, made by putting other elements into another crystal's structure, and relaxing or resizing it with learned potentials", "space_group": "Pm", "cell": {"a": 5.459, "b": 4.354, "c": 6.451, "beta": 90.02}, "sites": [["Zr", "1a", 0, 0, 0], ["Zr", "1a", 0.2151, 0, 0.4998], ["Zr", "1b", 0.4978, 0.5, 0.1447], ["Zr", "1b", 0.7172, 0.5, 0.6387], ["Pd", "1a", 0.5183, 0, 0.8634], ["Pt", "1a", 0.6919, 0, 0.3634], ["Pt", "1b", 0.0216, 0.5, 0.2767], ["Pt", "1b", 0.1994, 0.5, 0.78]]}}, "values": {"formation_energy_eV_per_atom": -1.067, "energy_above_hull_meV_per_atom": 8, "cohesive_energy_eV_per_atom": 6.55, "band_gap_eV": 0.0, "states_at_fermi_level_per_eV_per_atom": 0.65, "unenhanced_sommerfeld_coefficient_mJ_per_K2_per_mol_of_atoms": 1.52, "density_g_per_cm3": 11.49, "volume_Å3_per_atom": 19.09, "magnetic_order": "none", "formation_energy_with_spin_orbit_eV_per_atom": -1.065, "band_gap_with_spin_orbit_eV": 0.0, "states_at_fermi_level_with_spin_orbit_per_eV_per_atom": 0.6, "dimensions_of_bonding": 3, "is_polar": true, "nearest_neighbours_Å": {"Zr–Pt": 2.75, "Zr–Pd": 2.77}, "neighbours": {"Zr1": "2 Pd at 2.77 and 2.93 Å, 5 Pt (2 at 2.80, 2 at 2.83 and 1 at 2.90 Å) and 8 Zr at 3.40 to 3.64 Å", "Zr2": "6 Pt at 2.76 to 2.95 Å, 1 Pd at 2.90 Å and 8 Zr at 3.40 to 3.62 Å", "Zr3 and Zr4": "5 Pt at 2.75 to 2.94 Å, 2 Pd at 2.82 to 2.84 Å and 8 Zr at 3.39 to 3.64 Å", "Pd": "7 Zr at 2.77 to 2.93 Å and 4 Pt (2 at 2.84, 1 at 3.33 and 1 at 3.37 Å)", "Pt1": "7 Zr at 2.76 to 2.95 Å, 2 Pt at 2.87 Å and 2 Pd at 3.33 and 3.37 Å", "Pt2": "7 Zr at 2.75 to 2.94 Å and 2 Pt at 2.87 Å", "Pt3": "7 Zr at 2.79 to 2.93 Å and 2 Pd at 2.84 Å"}, "lowest_mixture_of_other_formulas": [{"formula": "ZrPt", "space_group": "Cmcm", "share_of_atoms": 0.5, "formation_energy_eV_per_atom": -1.207, "structure_is_from": "the Materials Project"}, {"formula": "Zr2PdPt", "space_group": "Pmn2_1", "share_of_atoms": 0.5, "formation_energy_eV_per_atom": -0.943, "structure_is_by_analogy": true}], "energy_above_that_mixture_meV_per_atom": 8}, "notes_on_the_results": {"notes": ["The relaxed crystal is itself among the listed phases, one built by analogy with a form of Er₄PdPt₃.", "No lower state came from starting with parallel or opposed spins."]}, "run_times": {"relaxation_and_ground_state": ["The learned potential PET-MAD, first guess at the structure, which DFT may not use (8 atoms): 17 s on 4 vCPUs (AMD EPYC).", "r²SCAN single point, 12 runs (8 atoms): from 19 s (224 k-points, light settings) to 39 s (224 k-points, spin-polarised, light settings) on 4 vCPUs (AMD EPYC), summing to 6.5 min.", "r²SCAN single point (8 atoms, 560 k-points): 17 s on 16 vCPUs (AMD EPYC).", "r²SCAN relaxation (8 atoms, 240 k-points, 6 steps): 22 s on 16 vCPUs (AMD EPYC).", "r²SCAN single point with band energies (8 atoms, 294 k-points, bands at 393 k-points): 21 s on 16 vCPUs (AMD EPYC).", "r²SCAN single point with density of states (8 atoms, 160 k-points, 1,280-point k-mesh for the density of states): 15 s on 16 vCPUs (AMD EPYC).", "r²SCAN+SOC single point with density of states (8 atoms, 160 k-points, 1,280-point k-mesh for the density of states): 56 s on 16 vCPUs (AMD EPYC).", "Together these used 62 vCPU-minutes."]}}